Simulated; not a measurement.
{"formula": "SrY2Pd3", "space_group": "P4/mmm", "property": "relaxed structure and formation energy", "method": {"name": "r²SCAN", "program": "dft", "known_error": "On alloys and other crystals with few anions or none in our tests, it missed measured formation enthalpies by 0.05 eV per atom and volumes by 1.5% on average. Its competing phases and elements may have used any of our builds. Put on one zero, their energies agreed within 0.13 meV per atom in nine of ten, but about one magnetic run in fifty ended in another state."}, "notes": ["A learned potential took the relaxation's first steps, and DFT finished it. No distortion of lower symmetry was looked for, except any that an order of spins or orbitals brings, so the crystal may be unstable against one.", "The hull is built from a list of measured and predicted phases of these elements, in the same method. Most of those were relaxed by a learned potential and then loosely by DFT, which in a few left the potential's cell as it was.", "In our tests the cohesive energies of 22 transition metals missed by 0.4 eV per atom on average, and a compound carries its elements' errors in proportion.", "The states at the Fermi level are averaged over about 0.1 eV.", "A label such as Pd1 counts that element's sites, in the structure's order.", "Our list of phases has no other structure of this formula, so none was compared."], "values": {"formation_energy_eV_per_atom": -0.796, "energy_above_hull_meV_per_atom": 23, "cohesive_energy_eV_per_atom": 4.52, "band_gap_eV": 0.0, "states_at_fermi_level_per_eV_per_atom": 0.56, "unenhanced_sommerfeld_coefficient_mJ_per_K2_per_mol_of_atoms": 1.31, "density_g_per_cm3": 7.09, "volume_Å3_per_atom": 22.83, "magnetic_order": "none", "dimensions_of_bonding": 3, "is_polar": false, "nearest_neighbours_Å": {"Y–Pd": 2.93, "Sr–Pd": 3.33}, "neighbours": {"Sr": "8 Pd at 3.33 Å, 4 Sr at 3.56 Å and 2 Y at 3.68 Å", "Y": "8 Pd (4 at 2.93 and 4 at 3.05 Å), 5 Y (1 at 3.46 and 4 at 3.56 Å) and 1 Sr at 3.68 Å", "Pd1": "8 Y at 3.05 Å and 6 Pd (2 at 3.22 and 4 at 3.56 Å)", "Pd2": "4 Y at 2.93 Å, 5 Pd (1 at 3.22 and 4 at 3.56 Å) and 4 Sr at 3.33 Å"}, "lowest_mixture_of_other_formulas": [{"formula": "Y3Pd4", "space_group": "R-3", "share_of_atoms": 0.389, "formation_energy_eV_per_atom": -0.933, "structure_is_from": "the Materials Project"}, {"formula": "YPd", "space_group": "Cmcm", "share_of_atoms": 0.333, "formation_energy_eV_per_atom": -0.921, "structure_is_from": "the Materials Project"}, {"formula": "Sr3Pd2", "space_group": "R-3", "share_of_atoms": 0.278, "formation_energy_eV_per_atom": -0.538, "structure_is_by_analogy": true}], "energy_above_that_mixture_meV_per_atom": 23}, "structure": {"cell": {"a": 3.558, "c": 10.819}, "sites": [["Sr", "1a", 0, 0, 0], ["Y", "2g", 0, 0, 0.3402], ["Pd", "1d", 0.5, 0.5, 0.5], ["Pd", "2h", 0.5, 0.5, 0.202]], "relaxed_in": "r²SCAN", "before_relaxation": {"source": "a calculated one from the Alexandria database", "space_group": "P4/mmm", "cell": {"a": 3.556, "c": 10.999}, "sites": [["Sr", "1a", 0, 0, 0], ["Y", "2g", 0, 0, 0.3388], ["Pd", "1d", 0.5, 0.5, 0.5], ["Pd", "2h", 0.5, 0.5, 0.1993]]}}, "notes_on_the_results": {"notes": ["The formation energy is relative to fcc Sr (ferromagnetic in r²SCAN, unlike the real metal; the moments lower that metal by about 8 meV per Sr atom), hcp Y (ferromagnetic in r²SCAN, unlike the real metal; the moments lower that metal by about 40 meV per Y atom) and fcc Pd (ferromagnetic in r²SCAN, unlike the real metal; the moments lower that metal by about 10 meV per Pd atom).", "No lower state came from starting with parallel or opposed spins."]}, "run_times": {"relaxation_and_ground_state": ["The learned potential PET-MAD, first guess at the structure, which DFT may not use (6 atoms): 15 s on 4 vCPUs (AMD EPYC).", "r²SCAN single point, 11 runs: from 8 s (6 atoms, 256 k-points, light settings) to 25 s (12 atoms, 128 k-points, spin-polarised, light settings) on 4 vCPUs (AMD EPYC), summing to 2.7 min.", "r²SCAN relaxation (6 atoms, 288 k-points, 5 steps): 16 s on 4 vCPUs (AMD EPYC).", "r²SCAN single point with band energies (6 atoms, 324 k-points, bands at 170 k-points): 17 s on 4 vCPUs (AMD EPYC).", "Together these used 14 vCPU-minutes."]}}